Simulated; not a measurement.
{"formula": "U2N3", "space_group": "P-3m1", "property": "relaxed structure and formation energy", "method": {"name": "r²SCAN", "program": "dft", "known_error": "On compounds of Pa to Cm in our tests, with or without rVV10, it missed over 50 measured formation enthalpies by 0.07 to 0.08 eV per atom and 147 volumes by 2.2% on average."}, "notes": ["A learned potential took the relaxation's first steps, and DFT finished it. No distortion of lower symmetry was looked for, except any that an order of spins or orbitals brings, so the crystal may be unstable against one.", "The values with spin–orbit coupling rest on a further run, with no atom moved and the spins started along c. All the others leave it out. With Pa to Cm we haven't tested the coupling's effect on the formation energy against measurement, and it can differ much between functionals and between programs.", "The hull is built from a list of measured and predicted phases of these elements, in the same method. Most of those were relaxed by a learned potential and then loosely by DFT, which in a few left the potential's cell as it was.", "In our tests the cohesive energies of Th to Cm missed by up to 1 eV per atom.", "The states at the Fermi level are averaged over about 0.1 eV.", "A label such as N1 counts that element's sites, in the structure's order.", "The formation energy is relative to α-U and N₂ molecules.", "A real form can lie above another if it is made at high pressure or temperature. DFT can also misrank two forms, as r²SCAN puts rutile above anatase, and hcp Co above bcc.", "A partly filled 5f shell has several states in r²SCAN, and a calculation can end in one that is up to 0.1 eV per atom above the lowest, with another gap and another ranking of the magnetic orders. In our tests, r²SCAN's volumes for metals with moments on uranium ran from 4% too small to 7% too large. In our tests against measurement, r²SCAN bound U₂N₃ too strongly, by 0.12 to 0.15 eV per atom, though it had UN's formation energy right.", "The moments on uranium are the spins alone, without the orbital moment, which opposes the spin and is usually as large or larger. The real moments on uranium, and their order, may be quite different, and in many such metals they vanish.", "Uranium has no stable isotope, so this crystal is radioactive.", "DFT can miss strong correlation in the 5f bands of uranium, so the real states at the Fermi level may be quite different.", "r²SCAN can give a metal moments that are too large, or that the real one lacks, and can choose the wrong order."], "structure": {"cell": {"a": 3.713, "c": 5.747}, "sites": [["U", "2d", "1/3", "2/3", 0.2415], ["N", "1a", 0, 0, 0], ["N", "2d", "1/3", "2/3", 0.6478]], "relaxed_in": "r²SCAN", "before_relaxation": {"source": "a calculated one from the Materials Project", "space_group": "P-3m1", "cell": {"a": 3.71, "c": 5.741}, "sites": [["U", "2d", "1/3", "2/3", 0.2413], ["N", "1a", 0, 0, 0], ["N", "2d", "1/3", "2/3", 0.6476]]}}, "values": {"formation_energy_eV_per_atom": -1.642, "energy_above_hull_meV_per_atom": 27, "cohesive_energy_eV_per_atom": 6.7, "band_gap_eV": 0.0, "states_at_fermi_level_per_eV_per_atom": 0.35, "unenhanced_sommerfeld_coefficient_mJ_per_K2_per_mol_of_atoms": 0.83, "density_g_per_cm3": 12.54, "volume_Å3_per_atom": 13.72, "magnetic_order": "ferromagnetic", "kind_of_order_is_decided_in_this_method": true, "net_moment_μB_per_formula_unit": 3.0, "formation_energy_with_spin_orbit_eV_per_atom": -1.696, "band_gap_with_spin_orbit_eV": 0.0, "states_at_fermi_level_with_spin_orbit_per_eV_per_atom": 0.33, "dimensions_of_bonding": 3, "is_polar": false, "nearest_neighbours_Å": {"U–N": 2.24}, "neighbours": {"U": "7 N (3 at 2.24, 1 at 2.34 and 3 at 2.55 Å) and 12 U (3 at 3.51, 3 at 3.66 and 6 at 3.71 Å) [1 more N at 3.41 Å]", "N1": "6 U at 2.55 Å", "N2": "4 U (3 at 2.24 and 1 at 2.34 Å)"}, "lowest_mixture_of_other_formulas": [{"formula": "U16N25", "space_group": "R3", "share_of_atoms": 0.911, "formation_energy_eV_per_atom": -1.674, "structure_is_from": "the Materials Project"}, {"formula": "UN", "space_group": "R-3m", "share_of_atoms": 0.089, "formation_energy_eV_per_atom": -1.516, "structure_is_from": "the Materials Project"}], "energy_above_that_mixture_meV_per_atom": 18}, "measured": ["Measured: density 12.24 g/cm³ (β, hexagonal, theoretical density).", "Measured: density 12.24 g/cm³ (β, hexagonal, theoretical (full) density).", "Measured: density 12.45 g/cm³ (β, hexagonal).", "Measured on U2N3 (Ia-3): formation enthalpy -169.4 kcal/mol (298 K, dissociation pressure).", "Measured on U2N3 (Ia-3): formation enthalpy -169 kcal/mol (298 K).", "Measured: volume 13.82 Å³/atom (diffraction)."], "notes_on_the_results": {"notes": ["Through its 7 N, U shares edges with 12 U, and corners with 3 U.", "The crystal lies 27 meV per atom above another structure of this formula, a measured one (COD 4124681) in space group Ia-3. That structure has a formation energy of −1.669 eV per atom and 15.4 Å³ per atom, and is listed with 40 atoms in its primitive cell. On its own mesh of k-points, that structure's gap is zero in r²SCAN (a full calculation may find another magnetic order, and a gap that differs by about 1 eV).", "The relaxed crystal is itself among the listed phases, one from the Materials Project, and the Materials Project or the COD lists a sample in its space group."]}, "run_times": {"relaxation_and_ground_state": ["r²SCAN single point, 9 runs: from 7 s (5 atoms, 756 k-points, light settings) to 49 s (5 atoms, 756 k-points, spin-polarised, light settings) on 4 vCPUs (AMD EPYC), summing to 3.9 min.", "r²SCAN single point, 6 runs (spin-polarised): from 17 s (10 atoms, 845 k-points) to 2.1 min (20 atoms, 288 k-points, light settings) on 16 vCPUs (AMD EPYC), summing to 5.9 min.", "r²SCAN relaxation, 3 runs (spin-polarised): from 47 s (5 atoms, 700 k-points, 7 steps) to 2.6 min (10 atoms, 280 k-points, 8 steps) on 16 vCPUs (AMD EPYC), summing to 4.2 min.", "r²SCAN single point with band energies (5 atoms, 1,521 k-points, bands at 352 k-points, spin-polarised): 24 s on 16 vCPUs (AMD EPYC).", "r²SCAN single point with band energies (5 atoms, 1,521 k-points, bands at 11 k-points, spin-polarised): 36 s on 4 vCPUs (AMD EPYC).", "r²SCAN single point with density of states (5 atoms, 288 k-points, 2,304-point k-mesh for the density of states, spin-polarised): 23 s on 4 vCPUs (AMD EPYC).", "r²SCAN+SOC single point with density of states (5 atoms, 288 k-points, 2,304-point k-mesh for the density of states): 30 s on 16 vCPUs (AMD EPYC).", "Together these used 3.3 vCPU-hours."]}}